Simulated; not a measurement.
{"step": "Ir(MeCp)(cod)* → Ir(cyclo[C(CH2)CHCHCHCH])(cod)* + H*", "covered_by": "NH*, 9 in the cell, or 5.6 a nm²", "abbreviations": {"MeCp": "methylcyclopentadienyl, C6H7", "cod": "1,5-cyclooctadiene, C8H12"}, "face": "Ir(111)", "about": "Part of a network of reactions for the thermal atomic layer deposition of Ir on itself. The slab was cut from the crystal at rev-vdW-DF2's lattice (a = 3.859 Å), and is 11.1 Å thick, with its lowest 67% of atoms held. In rev-vdW-DF2's tests of this slab with Cl, CO and an adatom, a finer k-mesh than the energies' moved an energy of adsorption by up to 0.02 eV (1.0%), a wider cell (where the site was the same) by 0.05 eV (2.3%), and more held layers by 0.06 eV (2.9%), where the percentages are of those energies' mean size.", "method": "Plane-wave PAW DFT in our DFT code. rev-vdW-DF2 made the structures and vibrations, from starts that learned potentials proposed, and r²SCAN+rVV10, optB88-vdW and RPBE are single points on those structures. optB88-vdW is close kin to rev-vdW-DF2, so their agreement shows little. RPBE has no dispersion, so it binds large fragments too weakly, to the slab and to each other. A star marks what is adsorbed. Energies are electronic, with no zero-point energy unless they say so. PET-MAD ran with D3 dispersion. The slab is Ir150, with its lowest 100 atoms held, in a cell of 1.61 nm² by 32.5 Å, with a dipole correction. Its k-mesh is 2×2 shifted for structures and 3×3 shifted for energies, which are extrapolated from a Gaussian smearing of 0.2 eV. Each energy had a search for lower electronic states. rev-vdW-DF2's also tested for a magnet, and the other methods have spin only where it found one. In a bond or a structure the slab's atoms are marked (s) and the layer's (l), and z is from the slab's highest atom under the layer alone. Atoms count as bonded within 1.22 times the sum of their covalent radii plus 0.1 Å, and hollows of different stacking aren't told apart. Wavenumbers are with the slab held still, so by the reduced mass the stretch of a bond to one of its atoms is too low, by up to about half where that atom is much the lighter. The layer is held still too, so the stretch of a heavy atom's bond to one of its light atoms can be several times too low. The layer's copies are spectators, and whatever the equation names is added to them. Every structure has that same count, which stay whole on the slab but are arranged anew, and its energy is taken against the layer alone, as its own search arranged it, which needn't be the lowest way. What is added can squeeze the spectators into the rest of a small cell, which can cost more than on a wide face at this coverage. Only a metal atom that is added, bare or in a complex, may bond to spectators, and not if one of its ligands is their like. Any other bond to one counts as another species, and so as another step. Whether such a layer would form, or last at a process's temperature, isn't tested here. Each reactant and product is at its lowest found, in a cell of its own with the whole layer. But Ir(MeCp)(cod)* was sought by landing the free molecule, so a lower form may lie behind a barrier. A path may pass through such a form, and the values still count from the given one.", "the_layer_alone_in_rev-vdW-DF2": {"copies_by_their_bonds": {"N to 3 Ir": 9}}, "search": "The learned potential PET-MAD began 18 scans and 40 guesses with the bonds half made, tried tops in 112 further arrangements of the spectators, and refined the lowest. DFT tried 3 of its lowest paths, and a lower one may exist. Moves between sites, of the spectators too, are taken to be faster than the step.", "known_errors": ["Against 15 barriers of small molecules on Ru, Rh, Ir and NiAl, derived from measurements (three are those of functionals that match molecular beams, one of them RPBE), the mean absolute error was 0.41 eV (46% of the mean size) in rev-vdW-DF2, 0.50 (55%) in r²SCAN+rVV10, 0.35 (39%) in optB88-vdW and 0.16 (18%) in RPBE. On average rev-vdW-DF2 put the 7 from the gas 0.56 eV (77%) too low, the 5 splittings on the surface 0.29 eV (31%) too low and the 3 recombinations 0.28 eV (22%) too high. In rev-vdW-DF2, 29 differences between them of over 0.2 eV (0.87 on average) were 58% off, and 86% had the right sign. So rev-vdW-DF2 missed our pass mark (0.2 eV and 25%, with differences under 50% off and 85% right in sign). RPBE met it. Trends between faces are barely tested. No measured case had a halogen, a precursor or a large ligand, or was on Mo or a silicide.", "In all 26 whole reactions that were checked against tabulated enthalpies (of metal halides, carbonyls and RuO₄), all four methods put the way from the gaseous precursor to the film too far uphill, by a mean 1.6 to 1.9 eV a molecule (47% to 57% of the mean size). Their spread doesn't show this error, and how it's shared among the steps is unknown.", "That check is of clean faces. Among spectators only two values were checked, water's binding among O on Ru and CO's barrier to burning among O on Rh (with 0.44 of a layer, against the measured 0.5), and the mean absolute error was 0.18 eV (20% of the mean size) in rev-vdW-DF2, 0.33 (37%) in r²SCAN+rVV10, 0.18 (21%) in optB88-vdW and 0.27 (30%) in RPBE. These are too few for a pass.", "A lower arrangement may exist. A fragment that is no step's reactant has seldom had such a start.", "Of 161 random states and tops on covered faces, a search twice as long from another seed found one lower by over 0.1 eV for 29 (18%), by 1.12 eV at most, and only a higher one for 25. It found one for 1 of the 2 that had none.", "In 14 random cases with no spin in the narrower cells, VASP's r²SCAN+rVV10 gave the saddles' heights over their two ends within 0.008 eV of this program's on average (1.0% of their mean size), and 0.04 eV at worst."], "outcome": "The top is a saddle that was converged on DFT's forces, with a negative curvature along its mode. DFT relaxations from its two sides gave the structures before and after it. Those could stop at 0.05 eV/Å, so either may be a shelf and no true minimum.", "top_above_the_reactants_eV": {"covered": {"rev-vdW-DF2": 1.26, "r²SCAN+rVV10": 1.12, "optB88-vdW": 1.39, "RPBE": 1.41, "range": "0.29 eV, 22% of their mean size (0.27 eV without RPBE)"}, "clean": {"rev-vdW-DF2": 0.61, "r²SCAN+rVV10": 0.57, "optB88-vdW": 0.7, "RPBE": 0.61}}, "top_above_the_free_molecule_eV": {"covered": {"r²SCAN+rVV10": -0.22, "optB88-vdW": 0.09, "RPBE": 1.76, "signs": "differ"}, "clean": {"rev-vdW-DF2": -0.69, "r²SCAN+rVV10": -1.07, "optB88-vdW": -0.67, "RPBE": 1.05}}, "rise_of_the_top_from_the_clean_face_eV": {"r²SCAN+rVV10": 0.85, "optB88-vdW": 0.76, "RPBE": 0.71, "signs": "agree"}, "rates": {"about": "By transition-state theory, at kT/h over the highest in free energy of the top and the two sides, with no tunnelling, diffusion or count of equivalent paths. Where two fragments meet, a constant is per site, and is to be multiplied by both coverages. The adsorbate's atoms vibrate harmonically on a rigid slab, with imaginary modes and those under 50 cm⁻¹ raised to that, which understates the entropy of what is loosely bound. They leave out the layer's own vibrations and the entropy of its arrangements. The products apart have no energy here, so no rise to them is counted.", "°C": [200, 300, 400], "forward": {"rev-vdW-DF2_zero_point_change_to_the_top_eV": -0.16, "rev-vdW-DF2_prefactor_over_the_top_at_300_°C_per_s": "3.2e+12", "log10_rate_constant_per_s": {"rev-vdW-DF2": [0.7, 2.8, 4.3], "r²SCAN+rVV10": [2.3, 4.1, 5.4], "optB88-vdW": [-0.7, 1.7, 3.3], "RPBE": [-0.9, 1.5, 3.2], "range": [3.2, 2.6, 2.2], "range_without_RPBE": [3.0, 2.4, 2.1]}}, "from_the_gas": {"about": "Of an ideal gas that is trapped at every collision, and then either leaves or takes this step, on 15 sites a nm². It assumes a free way to where the path begins, which may be a ready hole in the layer, so the real chance may be orders of magnitude lower.", "collisions_per_site_and_s_at_10_Pa": [4100.0, 3800.0, 3500.0], "log10_chance_per_collision_if_the_way_in_is_free": {"rev-vdW-DF2": [-6.6, -6.3, -6.1], "r²SCAN+rVV10": [-2.3, -2.8, -3.1], "optB88-vdW": [-5.6, -5.5, -5.4], "RPBE": [-23.5, -20.2, -17.9], "range": [21.2, 17.4, 14.8], "range_without_RPBE": [4.3, 3.5, 3.0]}}}, "in_rev-vdW-DF2": {"apart": {"Ir(MeCp)(cod)*": "no bond to the slab"}, "along_the_path": {"before": {"eV_against_the_top_on_the_structures_mesh": -0.8, "parting_C2–H3_Å": 1.11, "bonded": "no bond to the slab"}, "top": {"eV_against_the_top_on_the_structures_mesh": 0.0, "parting_C2–H3_Å": 1.48, "bonded": "C to 1 Ir; H to 1 Ir"}, "after": {"eV_against_the_top_on_the_structures_mesh": -0.71, "parting_C2–H3_Å": 2.92, "bonded": "C to 1 Ir; H to 2 Ir"}}, "at_the_top": {"bonds_to_the_slab_Å": {"C2–Ir(s)": [2.37], "H3–Ir(s)": [1.68]}, "own_bonds_Å": {"Ir1–C6": 2.32, "C2–C6": 1.47, "Ir1–C7": 2.33, "C6–C7": 1.43, "Ir1–C9": 2.21, "C7–C9": 1.44, "Ir1–C11": 2.24, "C9–C11": 1.44, "Ir1–C13": 2.24, "C6–C13": 1.45, "C11–C13": 1.43, "Ir1–C15": 2.11, "Ir1–C17": 2.12, "C15–C17": 1.44, "C17–C19": 1.53, "C19–C22": 1.54, "Ir1–C25": 2.12, "C22–C25": 1.52, "Ir1–C27": 2.12, "C25–C27": 1.44, "C27–C29": 1.53, "C15–C32": 1.52, "C29–C32": 1.54}, "bader_charge_e": 0.0, "bader_charges_e": {"Ir1": 0.53, "C2": -0.09, "C6": -0.05, "C7": -0.1, "C9": -0.11, "C11": -0.08, "C13": -0.12, "C15": -0.08, "C17": -0.1, "C19": 0.06, "C22": 0.06, "C25": -0.09, "C27": -0.09, "C29": 0.05, "C32": 0.06}, "work_function_eV": {"the_layer_alone": 3.59, "with_it": 3.65}, "wavenumbers_cm-1": "913i 20 29 39 42 48 63 104 122 146 166 173 249 265 294 301 321 329 344 394 402 413 485 488 511 524 555 600 612 671 683 695 741 762 774 778 800 810 819 821 833 852 864 883 893 914 957 963 985 991 992 995 1013 1024 1038 1060 1073 1093 1137 1152 1162 1187 1216 1218 1219 1225 1279 1281 1306 1307 1334 1336 1338 1341 1371 1390 1393 1409 1428 1432 1442 1456 1466 1799 2886 2889 2938 2941 2947 2950 2954 2971 2979 2983 2990 3005 3011 3047 3113 3117 3129 3139", "to_the_nearest_spectators_Å": ["H12–H(l) 2.58", "H8–N(l) 2.96", "H14–H(l) 3.09"], "structure_Å": "Ir1 0.00 0.00 4.90; C2 2.03 0.69 2.26; H3 2.56 -0.22 1.22; H4 2.90 0.31 2.82; H5 2.05 1.78 2.29; C6 0.76 0.10 2.71; C7 -0.51 0.73 2.76; H8 -0.70 1.78 2.53; C9 -1.47 -0.22 3.26; H10 -2.54 -0.04 3.37; C11 -0.81 -1.48 3.44; H12 -1.27 -2.43 3.71; C13 0.58 -1.27 3.15; H14 1.37 -2.02 3.17; C15 -1.34 0.23 6.52; H16 -2.39 0.11 6.19; C17 -0.72 1.50 6.22; H18 -1.34 2.22 5.68; C19 0.33 2.13 7.13; H20 0.16 1.82 8.17; H21 0.21 3.23 7.13; C22 1.75 1.77 6.67; H23 2.46 1.78 7.52; H24 2.11 2.54 5.97; C25 1.79 0.44 5.95; H26 2.67 0.31 5.30; C27 1.21 -0.78 6.47; H28 1.69 -1.71 6.16; C29 0.53 -0.84 7.84; H30 0.73 -1.82 8.30; H31 0.99 -0.10 8.51; C32 -0.99 -0.62 7.72; H33 -1.40 -0.18 8.65; H34 -1.48 -1.59 7.60; Ir(s) 2.12 0.71 -0.11; H(l) -3.31 -2.46 2.13; N(l) -3.26 2.24 1.12; H(l) 0.63 -4.84 2.15"}}, "notes": ["Ir(MeCp)(cod)* is bound differently on the clean face (C to 1 Ir), so the two faces' values are of unlike states.", "In RPBE the reactant lies above the free molecule at this structure, so barriers and rates from that state mean little there."], "doubts": ["The barrier to getting through the layer from the gas has no estimate here, and may be what limits this step."], "run_times": ["a search for a fragment's layers with the learned potential PET-MAD (200 atoms): 5,851 s on 16 vCPUs (AMD EPYC).", "anneals by molecular dynamics, and relaxations with a learned potential, and not DFT (168 atoms): 184 s on one shared H100.", "relaxations with a learned potential, and not DFT (168 atoms): 2 s on one shared H100.", "rev-vdW-DF2 relaxation of a slab in our DFT code, 5 runs (168 atoms): 226 to 295 s each on 16 vCPUs (AMD EPYC, Intel Xeon).", "a run of our DFT code that needed more memory, 2 runs (168 atoms): 299 to 315 s each on 16 vCPUs (AMD EPYC).", "rev-vdW-DF2 single point on a slab in our DFT code, with a search for lower electronic states, 3 runs (168 to 202 atoms): 771 to 1,170 s each on 32 vCPUs (AMD EPYC).", "a search for a fragment's poses with the learned potential PET-MAD (184 atoms): 1,918 s on 16 vCPUs (AMD EPYC).", "a search for a step's saddles with the learned potential PET-MAD, 2 runs (184 to 202 atoms): 2,524 to 5,449 s each on 16 vCPUs (AMD EPYC).", "a search for a fragment's poses among spectators with the learned potential PET-MAD (202 atoms): 814 s on 16 vCPUs (AMD EPYC).", "rev-vdW-DF2 search for a saddle and its ends in our DFT code, with the learned potential PET-MAD choosing the steps (202 atoms): 4,582 s on 16 vCPUs (AMD EPYC).", "r²SCAN+rVV10 single point on a slab in our DFT code, with a search for lower electronic states (168 atoms): 865 s on 16 vCPUs (AMD EPYC).", "optB88-vdW single point on a slab in our DFT code, with a search for lower electronic states (168 atoms): 313 s on 16 vCPUs (AMD EPYC).", "RPBE single point on a slab in our DFT code, with a search for lower electronic states (168 atoms): 285 s on 16 vCPUs (AMD EPYC).", "rev-vdW-DF2 single point on a slab in our DFT code, with a search for lower electronic states (168 atoms): 105 s on 16 vCPUs (AMD EPYC).", "r²SCAN+rVV10 single point on a slab in our DFT code, with a search for lower electronic states (202 atoms): 627 s on 32 vCPUs (AMD EPYC).", "optB88-vdW single point on a slab in our DFT code, with a search for lower electronic states (202 atoms): 215 s on 32 vCPUs (AMD EPYC).", "RPBE single point on a slab in our DFT code, with a search for lower electronic states (202 atoms): 120 s on 32 vCPUs (AMD EPYC).", "rev-vdW-DF2 force constants of an adsorbate by finite differences in our DFT code, 6 runs (202 atoms): 2,397 to 7,065 s each on 16 vCPUs (AMD EPYC, Intel Xeon)."]}